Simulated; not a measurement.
{"formula": "K2SnSbH", "space_group": "P2_1/m", "property": "relaxed structure and formation energy", "method": {"name": "r²SCAN+rVV10", "program": "dft"}, "notes": ["A learned potential took the relaxation's first steps, and DFT finished it. No distortion of lower symmetry was looked for, except any that an order of spins or orbitals brings, so the crystal may be unstable against one.", "The values with spin–orbit coupling rest on a further run, with no atom moved. All the others leave it out.", "The hull is built from a list of measured and predicted phases of these elements, in the same method. Most of those were relaxed by a learned potential and then loosely by DFT, which in a few left the potential's cell as it was.", "The formation energy leaves out zero-point energy, which matters with so much hydrogen.", "A label such as K1 counts that element's sites, in the structure's order.", "Our list of phases has no other structure of this formula, so none was compared.", "Without spin–orbit coupling, a narrow gap in r²SCAN+rVV10 of a compound of Sb, Te, Hg or Tl can be too wide as well as too narrow."], "structure": {"cell": {"a": 6.857, "b": 4.395, "c": 10.612, "beta": 102.56}, "sites": [["K", "2e", 0.1997, 0.25, 0.4105], ["K", "2e", 0.7076, 0.25, 0.9319], ["Sn", "2e", 0.6645, 0.25, 0.3167], ["Sb", "2e", 0.1586, 0.25, 0.7965], ["H", "2e", 0.416, 0.25, 0.2079]], "relaxed_in": "r²SCAN+rVV10", "before_relaxation": {"source": "a calculated one from the Alexandria database", "space_group": "P2_1/m", "cell": {"a": 6.978, "b": 4.429, "c": 10.784, "beta": 102.84}, "sites": [["K", "2e", 0.2012, 0.25, 0.4079], ["K", "2e", 0.7061, 0.25, 0.9311], ["Sn", "2e", 0.6684, 0.25, 0.318], ["Sb", "2e", 0.1592, 0.25, 0.7974], ["H", "2e", 0.4185, 0.25, 0.2112]]}}, "values": {"formation_energy_eV_per_atom": -0.422, "energy_above_hull_meV_per_atom": 0, "cohesive_energy_eV_per_atom": 2.51, "band_gap_eV": 0.7, "gap_is_direct": true, "least_direct_gap_eV": 0.7, "density_g_per_cm3": 3.4, "volume_Å3_per_atom": 31.21, "magnetic_order": "none", "formation_energy_with_spin_orbit_eV_per_atom": -0.422, "band_gap_with_spin_orbit_eV": 0.67, "least_direct_gap_with_spin_orbit_eV": 0.67, "dimensions_of_bonding": 3, "is_polar": false, "nearest_neighbours_Å": {"Sn–H": 1.84, "K–H": 2.68, "Sn–Sb": 2.89}, "neighbours": {"K1": "1 H at 2.87 Å, 4 Sn (1 at 3.54 and 3 at 3.59 Å) and 2 Sb at 3.65 Å [1 more Sb at 4.17 Å]", "K2": "2 H at 2.68 Å (110° apart) and 4 Sb (2 at 3.58, 1 at 3.68 and 1 at 3.73 Å)", "Sn": "1 H at 1.84 Å, 2 Sb at 2.89 Å (Sb–Sn–Sb 99°) and 4 K (1 at 3.54 and 3 at 3.59 Å)", "Sb": "2 Sn at 2.89 Å (99° apart) and 6 K at 3.58 to 3.73 Å [1 more K at 4.17 Å]", "H": "1 Sn at 1.84 Å and 3 K (2 at 2.68 and 1 at 2.87 Å) [HSnK₃ tetrahedron, angles 95 to 119°]"}, "lowest_mixture_of_other_formulas": [{"formula": "K2SnSb", "space_group": "Pbcm", "share_of_atoms": 0.8, "formation_energy_eV_per_atom": -0.516, "structure_is_by_analogy": true}, {"formula": "H2", "space_group": "I4/mmm", "share_of_atoms": 0.2, "formation_energy_eV_per_atom": -0.004, "structure_is_from": "the Materials Project"}], "energy_above_that_mixture_meV_per_atom": -9}, "notes_on_the_results": {"notes": ["The formation energy is relative to bcc K, grey Sn, rhombohedral Sb and H₂ molecules.", "The relaxed crystal is itself among the listed phases, one from Alexandria.", "No moments survive from a start with parallel spins.", "The band gap is direct, at the zone-boundary point k = (0.5, 0, −0.5). Here k is in the reciprocal axes of the conventional cell."], "on_the_method": {"known_error": "On compounds with a large volume per atom in our tests, it missed measured formation enthalpies by 0.06 eV per atom and volumes by 1.7% on average. Its competing phases and elements may have used any of our builds. Put on one zero, their energies agreed within 0.13 meV per atom in nine of ten, but about one magnetic run in fifty ended in another state."}}, "run_times": {"relaxation_and_ground_state": ["The learned potential PET-MAD, first guess at the structure, which DFT may not use (10 atoms): 16 s on 4 vCPUs (AMD EPYC).", "r²SCAN+rVV10 single point, 2 runs (10 atoms, 36 k-points): 6 s and 14 s (spin-polarised) on 4 vCPUs (AMD EPYC).", "r²SCAN+rVV10 single point (10 atoms, 140 k-points): 7 s on 16 vCPUs (AMD EPYC).", "r²SCAN+rVV10 relaxation (10 atoms, 72 k-points, 7 steps): 13 s on 16 vCPUs (AMD EPYC).", "r²SCAN+rVV10 single point with band energies (10 atoms, 72 k-points, bands at 127 k-points): 10 s on 16 vCPUs (AMD EPYC).", "r²SCAN+rVV10 single point with band energies, 2 runs (10 atoms, 72 k-points): 7 s (bands at 11 k-points) and 12 s (bands at 18 k-points) on 4 vCPUs (AMD EPYC).", "r²SCAN+rVV10+SOC single point with band energies (10 atoms, 36 k-points, bands at 13 k-points): 8 s on 16 vCPUs (AMD EPYC).", "Together these used 14 vCPU-minutes."]}}